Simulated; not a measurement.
{"formula": "YAuS2", "space_group": "C2/c", "property": "Mössbauer parameters", "of": {"nucleus": "197Au"}, "method": {"name": "r²SCAN+rVV10", "program": "dft", "known_error": "Those of linear gold(I) were 11 to 38% too small, and those of square-planar gold(III) up to 1.9 mm/s off, most of all where the measured one is near zero."}, "notes": ["Spin–orbit coupling is left out, which can move the gradients at and beside Au. In our tests it moved some heavy elements' by next to nothing, and Bi's in Bi₂Se₃ by over half.", "The remaining notes are on the crystal's structure and ground state.", "The gap in r²SCAN+rVV10 is typically 20 to 30% too narrow, by our tests.", "With spin–orbit coupling a gap in r²SCAN+rVV10 is usually too narrow, so it needn't be nearer the real one than the gap without."], "caution": "The crystal's structure or ground state is in some doubt; see the notes after the results.", "structure": {"cell": {"a": 13.744, "b": 4.064, "c": 7.145, "beta": 101.89}, "sites": [["Y", "4c", 0.25, 0.25, 0], ["Au", "4a", 0, 0, 0], ["S", "8f", 0.1473, 0.2532, 0.6308]], "relaxed_in": "r²SCAN+rVV10", "starting_structure": "a calculated one from the Alexandria database"}, "values": {"sites": {"Au": {"isomer_shift_mm_per_s": null, "quadrupole_splitting_mm_per_s": -5.12, "Vzz_1e21_V_per_m2": -48.2, "asymmetry": 0.11, "Vzz_axis": "towards a neighbouring S"}}}, "ground_state": {"method": "r²SCAN+rVV10", "program": "dft", "energy_above_hull_meV_per_atom": 65, "magnetic_order": "none"}, "notes_on_the_results": {"notes": ["The parameters are for atoms at rest. Velocities are for the γ ray of 77.3 keV. The splitting has the sign of eQVzz, for the ground level's tabulated quadrupole moment Q of +547 mb (Stone, IAEA, INDC(NDS)-0833, 2021).", "At Au the isomer shift comes out as +1.55 mm/s.", "By Löwdin's projections in the DFT code, Au's d orbitals hold 9.69 electrons, and dxy + dx²−y² − (dxz + dyz)/2 − dz² is +0.24, with z along the axis of Vzz. These counts move charge from anions to cations, so they compare only between sites with like neighbours, and to about 0.03 electron. A positive imbalance makes Vzz more positive, but uneven p orbitals, which aren't counted, often outweigh it.", "The isomer shift is against a source in Pt, from the density at the nucleus by a straight line that is fitted to the measured shifts of 12 sites. It misses those by nearly a fifth of their range, so the shift isn't given as a value.", "The remaining notes are on the crystal's structure and ground state.", "Another structure of this formula, one built by analogy with a form of YCuS₂, in space group Pnma, lies 24 meV per atom below the crystal."]}, "run_times": {"this_property": ["r²SCAN+rVV10 single point with electric field gradients (8 atoms, 225 k-points): 15 s on 4 vCPUs (Intel Xeon).", "r²SCAN+rVV10 single point (8 atoms, 225 k-points): 14 s on 4 vCPUs (AMD EPYC).", "Together these used 1.9 vCPU-minutes."]}}